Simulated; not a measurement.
{"material": "Ni₂Ga₃ on c-BN(110)", "family": "contacts to nitride semiconductors", "design": {"semiconductor": "c-BN", "face": "(110)", "contact": "Ni2Ga3"}, "name": "Ni₂Ga₃ on c-BN(110)", "semiconductor": "c-BN", "semiconductor_face": "(110)", "contact": "Ni2Ga3", "contact_structure": "relaxed from COD 7221118", "contact_space_group": "P-3m1", "spin": "none, so any magnetic order is left out", "terminating_element": null, "segregated_element": null, "method": "Periodic cells of alternating semiconductor and contact, each with two interfaces and its own orientation of the contact, which takes the strain. The learned potential PET-MAD chose each cell's endings and arrangement. Our DFT code then relaxed all but the semiconductor's middle in r²SCAN (PAW, 480 eV). A barrier joins r²SCAN's Fermi level to the bulk's HSE06 band edges through the electrostatic potential in that middle, with spin–orbit coupling in the valence edge. It and the interface energy are means of the cell's two interfaces. The interface energy is against the bulk semiconductor and the strained contact, whose strain energy is the learned potential's, at the chemical potentials given, which are in the middle of any range that is left free, and against the pure element for any added atoms. That with no reservoir has each cell at the potentials that favour it least, of those that the two crystals allow. A relaxation has settled once its forces are under 0.12 eV/Å and the next step promises under 0.03 eV, or once they are under 0.35 eV/Å and two steps have gained under 0.03 eV.", "check_against_measurements": {"summary": "This method failed its comparison with measurements on such contacts. Against published electron barriers of 13 contacts on GaN and AlN, it was 1.16 eV off (root mean square), though studies of n-type and p-type layers differ by more than that among themselves. Within one study, the difference between two contacts was 1.00 eV off, which is worse than the 0.42 eV of predicting none. AlGaN₂, BN, most compounds and interface energies are unchecked. That comparison came before the search was made to favour stoichiometric faces, and a rerun of most of its cases was still worse than predicting none. The calculated gaps of GaN and AlN are 3.15 and 5.61 eV, against a measured 3.43 (Liu et al., MRS Proceedings) and 6.02 (Physical Review B 82, 075208, 2010). So these values are this method's, and aren't known to be a real contact's.", "properties": {}}, "notes": ["every interface is clean and at 0 K; the search lets the outer 3 to 4 Å of each crystal mix, which for a reactive metal can take up most or all of the contact, as that may be only 11 Å thick", "the search is short and can miss the lowest arrangement, and the barriers have no image lowering or band bending", "the k-mesh is shifted to leave out the zone's centre, so states at a band's very edge aren't sampled; a negative barrier means that the Fermi level lies in the band, and its size is rough", "VASP supplied the band edges' small steps from the k-mesh to the true extrema, and the spin–orbit shift", "in choosing the cells, any more or less N than a stoichiometric face has was priced at whichever end of the semiconductor's range of chemical potentials favours it least"], "electron_barrier_eV": 2.56, "hole_barrier_eV": 3.22, "hse06_band_gap_eV": 5.78, "interface_energy_J_per_m2": 3.9, "interface_energy_with_no_reservoir_J_per_m2": 3.96, "values_are": "means over the cells", "cells_without_a_result": 0, "barrier_standard_error_eV": 0.16, "barrier_standard_error_is": "from the 0.27 eV by which such a contact's cells usually scatter", "chemical_potentials_against_the_elements_eV": {"B": -1.32, "N": -1.32, "Ni": -0.53, "Ga": -0.35}, "cells": [{"contact_face": "(0001)", "contact_strains_percent": [3.7, -4.7], "area_angstrom2": 55.4, "formula": "B90Ga36N90Ni24", "electron_barrier_eV": 2.71, "hole_barrier_eV": 3.07, "interface_energy_J_per_m2": 3.83, "rough_electron_barriers_at_the_semiconductors_upper_and_lower_faces_from_the_field_in_its_middle_eV": [2.6, 2.82], "k_mesh": [4, 4, 1], "largest_force_eV_per_angstrom": 0.143, "relaxation_settled": true, "thickest_mixed_layer_angstrom": 0.0, "contact_atoms": 60, "contact_atoms_over_3.6_angstrom_from_the_semiconductors": 40, "structure_from_the_learned_potential": {"lattice_angstrom": [[0.0, 7.227, 0.0], [-7.665, 0.0, 0.0], [0.632, 1.35, 34.705]], "species": ["Ga", "Ga", "Ga", "Ga", "Ni", "Ni", "Ni", "Ni", "Ga", "Ga", "Ga", "Ga", "Ni", "Ga", "Ga", "Ga", "Ga", "N", "B", "B", "B", "N", "N", "N", "N", "N", "B", "B", "B", "B", "N", "N", "N", "N", "N", "B", "B", "B", "B", "B", "N", "N", "N", "B", "N", "N", "B", "N", "B", "N", "B", "B", "B", "B", "N", "N", "B", "B", "B", "B", "N", "N", "N", "B", "N", "N", "N", "N", "N", "N", "N", "B", "B", "B", "B", "B", "B", "N", "N", "N", "N", "N", "N", "B", "B", "B", "B", "B", "B", "N", "N", "N", "N", "N", "N", "B", "B", "B", "B", "B", "B", "N", "N", "N", "N", "N", "N", "B", "B", "B", "B", "B", "B", "N", "N", "N", "N", "N", "N", "B", "B", "B", "B", "B", "B", "N", "N", "N", "N", "N", "N", "B", "B", "B", "B", "B", "B", "N", "N", "N", "N", "N", "N", "B", "B", "B", "B", "B", "B", "B", "B", "N", "B", "B", "N", "B", "N", "N", "N", "N", "B", "B", "B", "B", "B", "B", "N", "B", "N", "N", "N", "N", "N", "B", "B", "B", "B", "B", "B", "N", "N", "N", "N", "N", "N", "B", "B", "B", "B", "B", "B", "N", "N", "N", "N", "N", "N", "Ni", "Ni", "Ni", "Ga", "Ga", "Ga", "Ga", "Ni", "Ni", "Ni", "Ni", "Ga", "Ga", "Ga", "Ga", "Ga", "Ga", "Ga", "Ga", "Ni", "Ni", "Ni", "Ni", "Ga", "Ga", "Ga", "Ga", "Ni", "Ni", "Ni", "Ni", "Ga", "Ga", "Ga", "Ga", "Ga", "Ga", "Ga", "Ga", "Ni", "Ni", "Ni", "Ni"], "cartesian_positions_angstrom": [[-7.072, 5.72, -14.39], [-3.142, 5.719, -14.39], [-5.108, 2.086, -14.355], [-1.276, 2.132, -14.305], [-5.105, 6.84, -13.703], [-6.999, 3.339, -13.517], [-3.217, 3.34, -13.518], [-1.276, 7.003, -13.418], [-5.11, 4.664, -12.695], [-3.218, 1.068, -12.607], [-7.003, 1.068, -12.607], [-1.275, 4.68, -12.6], [-5.11, 2.352, -11.597], [-5.117, 7.096, -11.368], [-3.178, 3.939, -11.116], [-7.044, 3.938, -11.112], [-1.284, 0.204, -11.032], [-5.109, 6.251, -9.616], [-3.78, 5.433, -9.59], [-6.44, 5.436, -9.589], [-1.278, 1.824, -9.578], [-2.575, 2.663, -9.575], [-7.646, 2.66, -9.576], [-2.511, 6.298, -9.553], [-5.108, 2.634, -9.557], [-0.047, 6.299, -9.548], [-6.382, 1.931, -9.371], [-3.836, 1.93, -9.373], [-1.279, 5.576, -9.301], [-5.109, 7.182, -8.337], [-6.391, 0.851, -8.34], [-3.831, 0.855, -8.34], [-3.822, 4.5, -8.315], [-1.276, 4.472, -8.314], [-6.394, 4.499, -8.314], [-5.107, 3.64, -8.305], [-7.657, 3.588, -8.293], [-2.56, 3.59, -8.296], [-2.544, -0.008, -8.295], [-0.016, -0.003, -8.296], [-1.282, 0.892, -8.288], [-5.111, 6.31, -7.041], [-5.11, 2.695, -7.038], [-3.832, 5.41, -7.015], [-7.662, 2.694, -7.02], [-2.561, 2.699, -7.022], [-6.386, 5.408, -7.011], [0.004, 6.319, -7.019], [-1.28, 1.796, -7.006], [-2.554, 6.314, -7.017], [-6.387, 1.799, -6.997], [-3.832, 1.799, -6.994], [-1.273, 5.423, -6.969], [-5.11, -0.007, -5.751], [-3.833, 0.893, -5.743], [-6.386, 0.895, -5.747], [-5.109, 3.607, -5.745], [-2.56, 3.608, -5.74], [-7.661, 3.607, -5.74], [-7.665, -0.006, -5.736], [-3.836, 4.509, -5.745], [-1.279, 4.506, -5.735], [-6.384, 4.508, -5.739], [-2.551, -0.007, -5.736], [-1.276, 0.898, -5.732], [-5.111, 2.701, -4.475], [-5.11, 6.316, -4.479], [-7.662, 2.702, -4.473], [-2.555, 2.703, -4.473], [-0.001, 6.315, -4.469], [-2.556, 6.315, -4.469], [-3.831, 1.804, -4.458], [-6.386, 5.416, -4.461], [-3.833, 5.415, -4.465], [-1.276, 1.804, -4.457], [-6.386, 1.801, -4.459], [-1.277, 5.416, -4.454], [-1.278, 4.517, -3.194], [-1.278, 0.903, -3.194], [-6.387, 4.517, -3.194], [-6.387, 0.903, -3.194], [-3.832, 4.517, -3.194], [-3.832, 0.903, -3.194], [0.0, 0.0, -3.194], [0.0, 3.613, -3.194], [-5.11, 0.0, -3.194], [-5.11, 3.613, -3.194], [-2.555, 0.0, -3.194], [-2.555, 3.613, -3.194], [0.0, 6.323, -1.916], [0.0, 2.71, -1.916], [-5.11, 6.323, -1.916], [-5.11, 2.71, -1.916], [-2.555, 6.323, -1.916], [-2.555, 2.71, -1.916], [-6.387, 1.807, -1.916], [-6.387, 5.42, -1.916], [-3.832, 1.807, -1.916], [-3.832, 5.42, -1.916], [-1.278, 1.807, -1.916], [-1.278, 5.42, -1.916], [-6.387, 0.903, -0.639], [-6.387, 4.517, -0.639], [-3.832, 0.903, -0.639], [-3.832, 4.517, -0.639], [-1.278, 0.903, -0.639], [-1.278, 4.517, -0.639], [-5.11, 3.613, -0.639], [-5.11, 7.227, -0.639], [-2.555, 3.613, -0.639], [-2.555, 7.227, -0.639], [0.0, 3.613, -0.639], [0.0, 7.227, -0.639], [-5.11, 2.71, 0.639], [-5.11, 6.323, 0.639], [-2.555, 2.71, 0.639], [-2.555, 6.323, 0.639], [-7.665, 2.71, 0.639], [-7.665, 6.323, 0.639], [-3.832, 5.42, 0.639], [-3.832, 1.807, 0.639], [-1.278, 5.42, 0.639], [-1.278, 1.807, 0.639], [-6.387, 5.42, 0.639], [-6.387, 1.807, 0.639], [-3.832, 4.517, 1.916], [-3.832, 0.903, 1.916], [-1.278, 4.517, 1.916], [-1.278, 0.903, 1.916], [-6.387, 4.517, 1.916], [-6.387, 0.903, 1.916], [-2.555, 0.0, 1.916], [-2.555, 3.613, 1.916], [0.0, 0.0, 1.916], [0.0, 3.613, 1.916], [-5.11, 0.0, 1.916], [-5.11, 3.613, 1.916], [-2.555, 6.323, 3.194], [-2.555, 2.71, 3.194], [0.0, 6.323, 3.194], [0.0, 2.71, 3.194], [-5.11, 6.323, 3.194], [-5.11, 2.71, 3.194], [-1.278, 1.807, 3.194], [-1.278, 5.42, 3.194], [-6.387, 1.807, 3.194], [-6.387, 5.42, 3.194], [-3.832, 1.807, 3.194], [-3.832, 5.42, 3.194], [-2.557, 3.604, 4.457], [-5.108, -0.01, 4.459], [-6.383, 0.889, 4.474], [-0.0, 3.605, 4.463], [-2.553, -0.01, 4.458], [-1.278, 4.497, 4.471], [-7.662, -0.004, 4.459], [-6.39, 4.5, 4.476], [-3.831, 4.502, 4.47], [-1.277, 0.887, 4.472], [-3.832, 0.884, 4.47], [-5.107, 3.611, 4.457], [-6.382, 1.813, 5.711], [-1.28, 1.8, 5.722], [-1.276, 5.416, 5.719], [-3.834, 5.413, 5.723], [-3.829, 1.795, 5.723], [-2.557, 6.315, 5.738], [-6.385, 5.424, 5.722], [-5.109, 6.319, 5.744], [-7.664, 6.32, 5.744], [-2.556, 2.697, 5.73], [-0.001, 2.695, 5.746], [-5.104, 2.704, 5.746], [-2.561, 3.626, 7.009], [-2.556, -0.008, 7.017], [-0.01, 0.016, 7.031], [-5.105, 0.007, 7.032], [-0.006, 3.604, 7.027], [-5.104, 3.608, 7.031], [-1.284, 0.879, 7.039], [-3.842, 4.486, 7.038], [-1.275, 4.479, 7.03], [-6.386, 0.89, 7.05], [-3.836, 0.867, 7.036], [-6.388, 4.473, 7.054], [-6.384, 1.967, 8.084], [-6.382, 5.535, 8.132], [-1.292, 1.902, 8.155], [-3.842, 5.513, 8.16], [-3.814, 1.891, 8.148], [-1.273, 5.514, 8.151], [-2.557, 2.656, 8.192], [-5.116, 6.271, 8.241], [-2.559, 6.273, 8.233], [-7.654, 6.263, 8.23], [0.004, 2.634, 8.316], [-5.105, 2.632, 8.315], [-2.555, 2.081, 9.987], [-4.712, 5.719, 10.052], [-0.402, 5.717, 10.044], [-2.556, 6.913, 10.225], [-4.633, 3.325, 10.368], [-0.481, 3.324, 10.37], [-6.392, 7.119, 10.955], [-2.558, 4.615, 11.23], [-4.358, 0.972, 11.351], [-0.758, 0.97, 11.353], [-6.391, 4.545, 11.458], [-6.39, 2.243, 12.256], [-2.558, 2.308, 12.356], [-0.725, 5.811, 12.39], [-4.389, 5.813, 12.391], [-6.392, 4.52, 13.791], [-4.487, 0.934, 13.737], [-2.556, 4.521, 13.736], [-0.627, 0.932, 13.741], [-6.391, 2.156, 14.792], [-4.463, 5.775, 14.798], [-2.558, 2.173, 14.78], [-0.653, 5.775, 14.806], [-0.64, 3.387, 15.5], [-6.39, 7.004, 15.481], [-4.477, 3.394, 15.498], [-2.559, 7.012, 15.499], [-6.395, 4.623, 16.212], [-4.471, 1.014, 16.184], [-2.553, 4.618, 16.197], [-0.644, 1.003, 16.194], [-6.397, 2.251, 17.241], [-4.476, 5.857, 17.227], [-2.553, 2.261, 17.238], [-0.642, 5.872, 17.255], [-6.384, 4.558, 18.643], [-4.472, 0.958, 18.587], [-2.565, 4.562, 18.637], [-0.643, 0.982, 18.637], [-6.411, 2.201, 19.658], [-4.474, 5.822, 19.603], [-2.541, 2.203, 19.657], [-0.643, 5.798, 19.659]]}, "structure_relaxed_in_r2scan": {"lattice_angstrom": [[0.0, 7.227, 0.0], [-7.665, 0.0, 0.0], [0.638, 1.264, 34.728]], "species": ["Ga", "Ga", "Ga", "Ga", "Ni", "Ni", "Ni", "Ni", "Ga", "Ga", "Ga", "Ga", "Ni", "Ga", "Ga", "Ga", "Ga", "N", "B", "B", "B", "N", "N", "N", "N", "N", "B", "B", "B", "B", "N", "N", "N", "N", "N", "B", "B", "B", "B", "B", "N", "N", "N", "B", "N", "N", "B", "N", "B", "N", "B", "B", "B", "B", "N", "N", "B", "B", "B", "B", "N", "N", "N", "B", "N", "N", "N", "N", "N", "N", "N", "B", "B", "B", "B", "B", "B", "N", "N", "N", "N", "N", "N", "B", "B", "B", "B", "B", "B", "N", "N", "N", "N", "N", "N", "B", "B", "B", "B", "B", "B", "N", "N", "N", "N", "N", "N", "B", "B", "B", "B", "B", "B", "N", "N", "N", "N", "N", "N", "B", "B", "B", "B", "B", "B", "N", "N", "N", "N", "N", "N", "B", "B", "B", "B", "B", "B", "N", "N", "N", "N", "N", "N", "B", "B", "B", "B", "B", "B", "B", "B", "N", "B", "B", "N", "B", "N", "N", "N", "N", "B", "B", "B", "B", "B", "B", "N", "B", "N", "N", "N", "N", "N", "B", "B", "B", "B", "B", "B", "N", "N", "N", "N", "N", "N", "B", "B", "B", "B", "B", "B", "N", "N", "N", "N", "N", "N", "Ni", "Ni", "Ni", "Ga", "Ga", "Ga", "Ga", "Ni", "Ni", "Ni", "Ni", "Ga", "Ga", "Ga", "Ga", "Ga", "Ga", "Ga", "Ga", "Ni", "Ni", "Ni", "Ni", "Ga", "Ga", "Ga", "Ga", "Ni", "Ni", "Ni", "Ni", "Ga", "Ga", "Ga", "Ga", "Ga", "Ga", "Ga", "Ga", "Ni", "Ni", "Ni", "Ni"], "cartesian_positions_angstrom": [[-7.063, 5.777, -14.35], [-3.155, 5.775, -14.352], [-5.109, 2.128, -14.321], [-1.277, 2.2, -14.274], [-5.108, 6.882, -13.7], [-6.989, 3.395, -13.545], [-3.23, 3.392, -13.542], [-1.276, 7.04, -13.452], [-5.108, 4.718, -12.657], [-3.221, 1.106, -12.583], [-6.998, 1.108, -12.583], [-1.28, 4.715, -12.545], [-5.11, 2.368, -11.593], [-5.108, 7.166, -11.347], [-3.162, 3.964, -11.097], [-7.06, 3.963, -11.098], [-1.278, 0.234, -11.036], [-5.111, 6.269, -9.62], [-3.78, 5.442, -9.61], [-6.44, 5.442, -9.61], [-1.278, 1.841, -9.607], [-2.58, 2.69, -9.574], [-7.641, 2.689, -9.574], [-2.508, 6.316, -9.55], [-5.11, 2.67, -9.526], [-0.047, 6.316, -9.549], [-6.377, 1.944, -9.398], [-3.843, 1.943, -9.398], [-1.278, 5.578, -9.33], [-5.11, 7.201, -8.354], [-6.388, 0.88, -8.334], [-3.832, 0.879, -8.333], [-3.826, 4.524, -8.301], [-1.277, 4.491, -8.309], [-6.394, 4.523, -8.301], [-5.11, 3.662, -8.315], [-7.654, 3.614, -8.306], [-2.566, 3.614, -8.306], [-2.539, 0.016, -8.312], [-0.016, 0.017, -8.313], [-1.278, 0.923, -8.289], [-5.11, 6.326, -7.04], [-5.11, 2.714, -7.02], [-3.832, 5.426, -7.032], [-7.661, 2.71, -7.019], [-2.559, 2.711, -7.019], [-6.388, 5.426, -7.032], [-0.001, 6.33, -7.014], [-1.278, 1.81, -7.025], [-2.554, 6.33, -7.013], [-6.384, 1.815, -7.013], [-3.836, 1.814, -7.012], [-1.277, 5.435, -6.996], [-5.11, -0.0, -5.758], [-3.837, 0.906, -5.75], [-6.383, 0.906, -5.751], [-5.11, 3.618, -5.744], [-2.56, 3.617, -5.747], [-7.66, 3.616, -5.747], [-7.665, 0.005, -5.746], [-3.835, 4.521, -5.746], [-1.278, 4.518, -5.746], [-6.386, 4.521, -5.746], [-2.555, 0.005, -5.745], [-1.277, 0.908, -5.742], [-5.11, 2.711, -4.468], [-5.11, 6.326, -4.474], [-7.662, 2.713, -4.47], [-2.557, 2.714, -4.47], [0.001, 6.326, -4.469], [-2.557, 6.326, -4.468], [-3.833, 1.809, -4.468], [-6.386, 5.422, -4.47], [-3.834, 5.422, -4.47], [-1.278, 1.81, -4.47], [-6.386, 1.809, -4.468], [-1.278, 5.423, -4.466], [-1.278, 4.517, -3.194], [-1.278, 0.903, -3.194], [-6.387, 4.517, -3.194], [-6.387, 0.903, -3.194], [-3.832, 4.517, -3.194], [-3.832, 0.903, -3.194], [0.0, 0.0, -3.194], [0.0, 3.613, -3.194], [-5.11, 0.0, -3.194], [-5.11, 3.613, -3.194], [-2.555, 0.0, -3.194], [-2.555, 3.613, -3.194], [0.0, 6.323, -1.916], [0.0, 2.71, -1.916], [-5.11, 6.323, -1.916], [-5.11, 2.71, -1.916], [-2.555, 6.323, -1.916], [-2.555, 2.71, -1.916], [-6.387, 1.807, -1.916], [-6.387, 5.42, -1.916], [-3.832, 1.807, -1.916], [-3.832, 5.42, -1.916], [-1.278, 1.807, -1.916], [-1.278, 5.42, -1.916], [-6.387, 0.903, -0.639], [-6.387, 4.517, -0.639], [-3.832, 0.903, -0.639], [-3.832, 4.517, -0.639], [-1.278, 0.903, -0.639], [-1.278, 4.517, -0.639], [-5.11, 3.613, -0.639], [-5.11, 7.227, -0.639], [-2.555, 3.613, -0.639], [-2.555, 7.227, -0.639], [0.0, 3.613, -0.639], [0.0, 7.227, -0.639], [-5.11, 2.71, 0.639], [-5.11, 6.323, 0.639], [-2.555, 2.71, 0.639], [-2.555, 6.323, 0.639], [-7.665, 2.71, 0.639], [-7.665, 6.323, 0.639], [-3.832, 5.42, 0.639], [-3.832, 1.807, 0.639], [-1.278, 5.42, 0.639], [-1.278, 1.807, 0.639], [-6.387, 5.42, 0.639], [-6.387, 1.807, 0.639], [-3.832, 4.517, 1.916], [-3.832, 0.903, 1.916], [-1.278, 4.517, 1.916], [-1.278, 0.903, 1.916], [-6.387, 4.517, 1.916], [-6.387, 0.903, 1.916], [-2.555, 0.0, 1.916], [-2.555, 3.613, 1.916], [0.0, 0.0, 1.916], [0.0, 3.613, 1.916], [-5.11, 0.0, 1.916], [-5.11, 3.613, 1.916], [-2.555, 6.323, 3.194], [-2.555, 2.71, 3.194], [0.0, 6.323, 3.194], [0.0, 2.71, 3.194], [-5.11, 6.323, 3.194], [-5.11, 2.71, 3.194], [-1.278, 1.807, 3.194], [-1.278, 5.42, 3.194], [-6.387, 1.807, 3.194], [-6.387, 5.42, 3.194], [-3.832, 1.807, 3.194], [-3.832, 5.42, 3.194], [-2.554, 3.612, 4.47], [-5.11, -0.002, 4.471], [-6.388, 0.904, 4.474], [-0.001, 3.616, 4.468], [-2.555, -0.002, 4.466], [-1.276, 4.517, 4.474], [-7.664, -0.004, 4.472], [-6.387, 4.516, 4.475], [-3.834, 4.515, 4.473], [-1.275, 0.901, 4.473], [-3.834, 0.902, 4.474], [-5.109, 3.615, 4.469], [-6.387, 1.822, 5.725], [-1.281, 1.812, 5.741], [-1.274, 5.426, 5.742], [-3.835, 5.424, 5.743], [-3.83, 1.814, 5.741], [-2.556, 6.322, 5.732], [-6.387, 5.428, 5.743], [-5.112, 6.326, 5.746], [-7.661, 6.326, 5.747], [-2.554, 2.713, 5.741], [-0.003, 2.714, 5.743], [-5.108, 2.714, 5.743], [-2.553, 3.634, 7.044], [-2.555, -0.001, 7.024], [-0.01, 0.019, 7.055], [-5.102, 0.022, 7.053], [-0.002, 3.617, 7.049], [-5.11, 3.617, 7.051], [-1.279, 0.887, 7.038], [-3.837, 4.492, 7.042], [-1.272, 4.495, 7.042], [-6.39, 0.904, 7.04], [-3.83, 0.888, 7.037], [-6.388, 4.491, 7.056], [-6.389, 1.979, 8.08], [-6.389, 5.548, 8.164], [-1.297, 1.899, 8.18], [-3.839, 5.523, 8.183], [-3.813, 1.898, 8.183], [-1.269, 5.521, 8.184], [-2.554, 2.662, 8.206], [-5.115, 6.283, 8.231], [-2.553, 6.293, 8.215], [-7.662, 6.284, 8.233], [0.004, 2.651, 8.302], [-5.115, 2.649, 8.304], [-2.556, 2.076, 10.026], [-4.736, 5.716, 10.07], [-0.361, 5.712, 10.065], [-2.548, 6.906, 10.181], [-4.615, 3.34, 10.333], [-0.492, 3.332, 10.332], [-6.385, 7.136, 10.986], [-2.555, 4.672, 11.265], [-4.35, 1.004, 11.359], [-0.752, 1.009, 11.367], [-6.39, 4.538, 11.482], [-6.389, 2.269, 12.306], [-2.551, 2.327, 12.393], [-0.712, 5.828, 12.41], [-4.401, 5.828, 12.414], [-6.386, 4.521, 13.809], [-4.496, 0.964, 13.756], [-2.552, 4.532, 13.75], [-0.616, 0.951, 13.76], [-6.381, 2.173, 14.846], [-4.46, 5.8, 14.826], [-2.561, 2.183, 14.823], [-0.649, 5.794, 14.828], [-0.637, 3.387, 15.524], [-6.387, 7.004, 15.513], [-4.471, 3.396, 15.542], [-2.554, 7.01, 15.534], [-6.397, 4.607, 16.235], [-4.467, 0.993, 16.221], [-2.543, 4.605, 16.218], [-0.64, 0.983, 16.214], [-6.405, 2.253, 17.291], [-4.468, 5.85, 17.263], [-2.537, 2.252, 17.281], [-0.639, 5.878, 17.299], [-6.389, 4.536, 18.662], [-4.469, 0.931, 18.625], [-2.552, 4.541, 18.659], [-0.64, 0.96, 18.663], [-6.418, 2.194, 19.714], [-4.473, 5.771, 19.645], [-2.525, 2.194, 19.711], [-0.638, 5.806, 19.726]]}}, {"contact_face": "(10-11)", "contact_strains_percent": [1.4, -5.2], "area_angstrom2": 46.2, "formula": "B75Ga24N75Ni18", "electron_barrier_eV": 2.44, "hole_barrier_eV": 3.34, "interface_energy_J_per_m2": 4.02, "k_mesh": [4, 4, 1], "largest_force_eV_per_angstrom": 0.258, "relaxation_settled": true, "thickest_mixed_layer_angstrom": 0.0, "contact_atoms": 42, "contact_atoms_over_3.6_angstrom_from_the_semiconductors": 24, "structure_from_the_learned_potential": {"lattice_angstrom": [[-5.11, 3.613, 0.0], [-2.555, -7.227, 0.0], [-1.072, 4.467, 32.727]], "species": ["Ni", "Ni", "Ni", "Ni", "Ga", "Ga", "Ga", "Ga", "Ga", "Ga", "Ni", "Ni", "Ni", "N", "N", "N", "N", "N", "B", "B", "B", "B", "B", "N", "N", "N", "N", "B", "N", "B", "B", "B", "B", "N", "N", "N", "N", "N", "B", "B", "B", "B", "B", "B", "N", "B", "N", "B", "N", "B", "B", "N", "N", "N", "N", "B", "B", "N", "N", "B", "B", "B", "N", "N", "N", "N", "N", "N", "B", "B", "B", "B", "B", "N", "N", "N", "N", "N", "B", "B", "B", "B", "B", "N", "N", "N", "N", "N", "B", "B", "B", "B", "B", "N", "N", "N", "N", "N", "B", "B", "B", "B", "B", "N", "N", "N", "N", "N", "B", "B", "B", "B", "B", "N", "N", "N", "N", "N", "B", "B", "B", "B", "B", "B", "B", "N", "N", "N", "N", "N", "B", "B", "B", "B", "B", "B", "B", "N", "B", "N", "N", "N", "N", "B", "B", "B", "N", "B", "B", "N", "N", "N", "N", "B", "B", "B", "B", "B", "N", "N", "N", "N", "N", "Ni", "Ni", "Ni", "Ga", "Ga", "Ga", "Ga", "Ga", "Ga", "Ni", "Ni", "Ni", "Ni", "Ga", "Ga", "Ga", "Ga", "Ga", "Ga", "Ni", "Ni", "Ni", "Ni", "Ga", "Ga", "Ga", "Ga", "Ga", "Ga"], "cartesian_positions_angstrom": [[-2.446, 0.84, -14.196], [-3.733, -2.775, -14.143], [-1.403, -1.478, -14.081], [-2.664, -5.148, -14.026], [-4.449, 1.459, -12.808], [-5.686, -2.252, -12.752], [-3.339, -0.87, -12.743], [-1.82, -3.324, -12.705], [-0.611, 0.183, -12.594], [-4.546, -4.589, -12.564], [-5.132, -0.332, -11.369], [-2.421, -5.197, -11.327], [-6.438, -4.03, -11.159], [-2.543, -1.002, -9.582], [-5.143, -4.593, -9.579], [-5.09, 2.626, -9.567], [-5.096, -0.985, -9.554], [-2.56, -4.572, -9.519], [-6.397, -1.734, -9.469], [-3.833, -5.298, -9.448], [-1.274, -1.651, -9.356], [-3.835, 1.916, -9.347], [-3.813, -1.656, -9.341], [-1.28, 0.863, -8.348], [-1.258, -2.741, -8.332], [-3.832, -2.749, -8.333], [-6.387, -2.752, -8.325], [-2.543, -3.608, -8.313], [-3.828, 0.845, -8.331], [-5.114, -3.635, -8.314], [-2.544, -0.025, -8.315], [-2.553, -7.236, -8.302], [-5.108, -0.021, -8.302], [-2.555, -4.527, -7.032], [-5.109, -4.532, -7.022], [-5.11, -0.915, -7.019], [-5.107, 2.694, -7.02], [-2.549, -0.922, -7.02], [-3.829, -5.43, -7.009], [-6.388, -1.819, -7.004], [-1.272, -1.811, -6.992], [-3.832, -1.814, -6.986], [-3.828, 1.791, -6.99], [-5.109, -3.624, -5.734], [-1.276, -2.721, -5.744], [-2.556, -3.624, -5.74], [-3.832, -6.336, -5.747], [-2.549, -0.013, -5.736], [-3.833, -2.724, -5.746], [-5.107, -0.009, -5.731], [-2.549, -7.234, -5.734], [-6.384, -2.719, -5.74], [-3.826, 0.888, -5.742], [-5.112, -4.526, -4.47], [-2.552, -4.526, -4.473], [-3.831, -5.423, -4.459], [-1.277, -1.811, -4.453], [-2.555, -0.912, -4.471], [-5.108, 2.699, -4.47], [-3.83, 1.797, -4.456], [-6.386, -1.813, -4.454], [-3.83, -1.814, -4.46], [-5.11, -0.914, -4.472], [-3.832, -2.71, -3.194], [-3.832, 0.903, -3.194], [-1.278, -2.71, -3.194], [-3.832, -6.323, -3.194], [-6.387, -2.71, -3.194], [-2.555, 0.0, -3.194], [-5.11, -3.613, -3.194], [0.0, 0.0, -3.194], [-2.555, -3.613, -3.194], [-5.11, 0.0, -3.194], [-2.555, -0.903, -1.916], [-5.11, -4.517, -1.916], [-5.11, 2.71, -1.916], [-2.555, -4.517, -1.916], [-5.11, -0.903, -1.916], [-3.832, -5.42, -1.916], [-3.832, -1.807, -1.916], [-6.387, -1.807, -1.916], [-1.278, -1.807, -1.916], [-3.832, 1.807, -1.916], [-3.832, -6.323, -0.639], [-3.832, -2.71, -0.639], [-6.387, -2.71, -0.639], [-1.278, -2.71, -0.639], [-3.832, 0.903, -0.639], [-2.555, -3.613, -0.639], [-2.555, 0.0, -0.639], [-5.11, 0.0, -0.639], [-2.555, -7.227, -0.639], [-5.11, -3.613, -0.639], [-2.555, -4.517, 0.639], [-2.555, -0.903, 0.639], [-5.11, -0.903, 0.639], [-5.11, 2.71, 0.639], [-5.11, -4.517, 0.639], [-1.278, -1.807, 0.639], [-3.832, -5.42, 0.639], [-3.832, 1.807, 0.639], [-6.387, -1.807, 0.639], [-3.832, -1.807, 0.639], [-1.278, -2.71, 1.916], [-3.832, -6.323, 1.916], [-3.832, 0.903, 1.916], [-6.387, -2.71, 1.916], [-3.832, -2.71, 1.916], [-2.555, -7.227, 1.916], [-2.555, -3.613, 1.916], [-5.11, -3.613, 1.916], [-5.11, 0.0, 1.916], [-2.555, 0.0, 1.916], [-5.11, 2.71, 3.194], [-2.555, -4.517, 3.194], [-5.11, -4.517, 3.194], [-5.11, -0.903, 3.194], [-2.555, -0.903, 3.194], [-6.387, -1.807, 3.194], [-1.278, -1.807, 3.194], [-3.832, -1.807, 3.194], [-3.832, 1.807, 3.194], [-3.832, -5.42, 3.194], [-5.108, 0.007, 4.463], [-2.552, -3.619, 4.456], [-6.384, -2.709, 4.477], [-3.839, -6.328, 4.47], [-3.824, -2.715, 4.468], [-1.284, -2.713, 4.479], [-3.832, 0.906, 4.477], [-2.554, -7.222, 4.462], [-2.559, 0.001, 4.464], [-5.106, -3.609, 4.459], [-6.382, -1.805, 5.717], [-3.837, -5.417, 5.707], [-3.822, -1.815, 5.71], [-1.282, -1.807, 5.731], [-5.102, -0.918, 5.746], [-3.834, 1.8, 5.73], [-2.551, -4.529, 5.74], [-5.117, -4.524, 5.745], [-5.11, 2.705, 5.753], [-2.558, -0.912, 5.747], [-5.112, -3.616, 7.033], [-5.105, 0.007, 7.03], [-2.553, -7.212, 7.049], [-6.379, -2.731, 7.051], [-2.566, 0.001, 7.038], [-2.546, -3.629, 7.044], [-3.836, 0.875, 7.032], [-3.829, -2.756, 7.037], [-1.282, -2.737, 7.057], [-1.281, 0.883, 7.048], [-3.813, -5.254, 8.06], [-6.388, -1.638, 8.067], [-3.834, -1.676, 8.057], [-1.283, -1.675, 8.179], [-3.847, 1.901, 8.176], [-5.124, 2.674, 8.248], [-5.092, -4.574, 8.284], [-2.542, -4.601, 8.299], [-5.1, -0.976, 8.285], [-2.59, -0.953, 8.303], [-3.977, -0.564, 9.948], [-4.999, 1.837, 9.962], [-5.194, -4.231, 10.165], [-1.793, -1.25, 11.3], [-4.392, -2.426, 11.324], [-3.056, -4.842, 11.322], [-3.203, 1.149, 11.407], [-5.788, 0.005, 11.437], [-7.066, -3.539, 11.506], [-4.995, -4.242, 12.749], [-3.677, -0.699, 12.757], [-1.34, 0.608, 12.898], [-2.559, -3.042, 12.903], [-5.581, -0.069, 14.141], [-6.88, -3.672, 14.168], [-3.138, -4.857, 14.294], [-1.823, -1.253, 14.277], [-4.457, -2.439, 14.368], [-3.194, 1.184, 14.383], [-2.33, -3.092, 15.675], [-1.076, 0.518, 15.68], [-6.349, -1.832, 15.755], [-5.084, 1.76, 15.77], [-4.223, -2.48, 17.039], [-2.964, 1.1, 17.063], [-6.875, -3.685, 17.123], [-5.588, -0.067, 17.175], [-3.101, -4.864, 17.276], [-1.825, -1.262, 17.303]]}, "structure_relaxed_in_r2scan": {"lattice_angstrom": [[-5.11, 3.613, 0.0], [-2.555, -7.227, 0.0], [-1.099, 4.183, 32.676]], "species": ["Ni", "Ni", "Ni", "Ni", "Ga", "Ga", "Ga", "Ga", "Ga", "Ga", "Ni", "Ni", "Ni", "N", "N", "N", "N", "N", "B", "B", "B", "B", "B", "N", "N", "N", "N", "B", "N", "B", "B", "B", "B", "N", "N", "N", "N", "N", "B", "B", "B", "B", "B", "B", "N", "B", "N", "B", "N", "B", "B", "N", "N", "N", "N", "B", "B", "N", "N", "B", "B", "B", "N", "N", "N", "N", "N", "N", "B", "B", "B", "B", "B", "N", "N", "N", "N", "N", "B", "B", "B", "B", "B", "N", "N", "N", "N", "N", "B", "B", "B", "B", "B", "N", "N", "N", "N", "N", "B", "B", "B", "B", "B", "N", "N", "N", "N", "N", "B", "B", "B", "B", "B", "N", "N", "N", "N", "N", "B", "B", "B", "B", "B", "B", "B", "N", "N", "N", "N", "N", "B", "B", "B", "B", "B", "B", "B", "N", "B", "N", "N", "N", "N", "B", "B", "B", "N", "B", "B", "N", "N", "N", "N", "B", "B", "B", "B", "B", "N", "N", "N", "N", "N", "Ni", "Ni", "Ni", "Ga", "Ga", "Ga", "Ga", "Ga", "Ga", "Ni", "Ni", "Ni", "Ni", "Ga", "Ga", "Ga", "Ga", "Ga", "Ga", "Ni", "Ni", "Ni", "Ni", "Ga", "Ga", "Ga", "Ga", "Ga", "Ga"], "cartesian_positions_angstrom": [[-2.446, 1.086, -14.158], [-3.753, -2.537, -14.11], [-1.4, -1.242, -14.031], [-2.673, -4.898, -14.011], [-4.424, 1.701, -12.713], [-5.704, -2.006, -12.731], [-3.359, -0.619, -12.719], [-1.851, -3.049, -12.629], [-0.628, 0.417, -12.566], [-4.551, -4.336, -12.528], [-5.157, -0.1, -11.319], [-2.447, -4.964, -11.356], [-6.461, -3.724, -11.092], [-2.537, -0.968, -9.574], [-5.145, -4.549, -9.566], [-5.088, 2.671, -9.55], [-5.092, -0.957, -9.552], [-2.558, -4.546, -9.501], [-6.4, -1.768, -9.551], [-3.828, -5.271, -9.478], [-1.268, -1.649, -9.397], [-3.834, 1.931, -9.381], [-3.811, -1.63, -9.35], [-1.277, 0.895, -8.348], [-1.269, -2.716, -8.323], [-3.832, -2.722, -8.321], [-6.389, -2.723, -8.302], [-2.546, -3.595, -8.335], [-3.829, 0.868, -8.325], [-5.125, -3.606, -8.325], [-2.538, 0.004, -8.348], [-2.549, -7.204, -8.32], [-5.115, -0.004, -8.328], [-2.551, -4.512, -7.023], [-5.111, -4.515, -7.019], [-5.11, -0.902, -7.023], [-5.109, 2.711, -7.022], [-2.547, -0.902, -7.02], [-3.83, -5.407, -7.034], [-6.389, -1.802, -7.024], [-1.272, -1.797, -7.011], [-3.831, -1.796, -7.007], [-3.83, 1.81, -7.013], [-5.113, -3.614, -5.744], [-1.271, -2.71, -5.752], [-2.551, -3.615, -5.75], [-3.833, -6.319, -5.761], [-2.55, -0.002, -5.75], [-3.832, -2.712, -5.751], [-5.105, -0.004, -5.747], [-2.554, -7.226, -5.75], [-6.389, -2.708, -5.746], [-3.826, 0.905, -5.75], [-5.11, -4.52, -4.468], [-2.552, -4.515, -4.47], [-3.829, -5.42, -4.473], [-1.28, -1.806, -4.469], [-2.557, -0.902, -4.469], [-5.11, 2.71, -4.47], [-3.833, 1.806, -4.468], [-6.388, -1.808, -4.469], [-3.832, -1.808, -4.47], [-5.11, -0.905, -4.467], [-3.832, -2.71, -3.194], [-3.832, 0.903, -3.194], [-1.278, -2.71, -3.194], [-3.832, -6.323, -3.194], [-6.387, -2.71, -3.194], [-2.555, 0.0, -3.194], [-5.11, -3.613, -3.194], [0.0, 0.0, -3.194], [-2.555, -3.613, -3.194], [-5.11, 0.0, -3.194], [-2.555, -0.903, -1.916], [-5.11, -4.517, -1.916], [-5.11, 2.71, -1.916], [-2.555, -4.517, -1.916], [-5.11, -0.903, -1.916], [-3.832, -5.42, -1.916], [-3.832, -1.807, -1.916], [-6.387, -1.807, -1.916], [-1.278, -1.807, -1.916], [-3.832, 1.807, -1.916], [-3.832, -6.323, -0.639], [-3.832, -2.71, -0.639], [-6.387, -2.71, -0.639], [-1.278, -2.71, -0.639], [-3.832, 0.903, -0.639], [-2.555, -3.613, -0.639], [-2.555, 0.0, -0.639], [-5.11, 0.0, -0.639], [-2.555, -7.227, -0.639], [-5.11, -3.613, -0.639], [-2.555, -4.517, 0.639], [-2.555, -0.903, 0.639], [-5.11, -0.903, 0.639], [-5.11, 2.71, 0.639], [-5.11, -4.517, 0.639], [-1.278, -1.807, 0.639], [-3.832, -5.42, 0.639], [-3.832, 1.807, 0.639], [-6.387, -1.807, 0.639], [-3.832, -1.807, 0.639], [-1.278, -2.71, 1.916], [-3.832, -6.323, 1.916], [-3.832, 0.903, 1.916], [-6.387, -2.71, 1.916], [-3.832, -2.71, 1.916], [-2.555, -7.227, 1.916], [-2.555, -3.613, 1.916], [-5.11, -3.613, 1.916], [-5.11, 0.0, 1.916], [-2.555, 0.0, 1.916], [-5.11, 2.71, 3.194], [-2.555, -4.517, 3.194], [-5.11, -4.517, 3.194], [-5.11, -0.903, 3.194], [-2.555, -0.903, 3.194], [-6.387, -1.807, 3.194], [-1.278, -1.807, 3.194], [-3.832, -1.807, 3.194], [-3.832, 1.807, 3.194], [-3.832, -5.42, 3.194], [-5.109, 0.002, 4.472], [-2.555, -3.612, 4.469], [-6.383, -2.716, 4.467], [-3.834, -6.331, 4.468], [-3.838, -2.714, 4.47], [-1.279, -2.711, 4.473], [-3.829, 0.901, 4.472], [-2.553, -7.232, 4.475], [-2.556, -0.002, 4.47], [-5.111, -3.621, 4.471], [-6.388, -1.801, 5.722], [-3.834, -5.416, 5.724], [-3.83, -1.799, 5.729], [-1.276, -1.799, 5.748], [-5.113, -0.905, 5.739], [-3.837, 1.808, 5.749], [-2.554, -4.519, 5.731], [-5.111, -4.521, 5.74], [-5.11, 2.713, 5.748], [-2.555, -0.903, 5.741], [-5.108, -3.617, 7.045], [-5.108, 0.02, 7.043], [-2.557, -7.218, 7.062], [-6.38, -2.73, 7.036], [-2.574, -0.0, 7.06], [-2.541, -3.611, 7.054], [-3.836, 0.883, 7.037], [-3.83, -2.746, 7.033], [-1.28, -2.721, 7.051], [-1.284, 0.883, 7.038], [-3.813, -5.251, 8.068], [-6.39, -1.636, 8.067], [-3.838, -1.693, 8.098], [-1.278, -1.679, 8.211], [-3.84, 1.882, 8.23], [-5.116, 2.674, 8.237], [-5.09, -4.565, 8.257], [-2.538, -4.582, 8.271], [-5.103, -0.955, 8.261], [-2.592, -0.95, 8.292], [-3.987, -0.531, 9.923], [-5.022, 1.818, 9.972], [-5.216, -4.291, 10.157], [-1.788, -1.275, 11.299], [-4.349, -2.469, 11.208], [-3.066, -4.898, 11.336], [-3.256, 1.141, 11.451], [-5.805, -0.03, 11.438], [-7.063, -3.52, 11.499], [-5.002, -4.249, 12.736], [-3.696, -0.754, 12.714], [-1.36, 0.578, 12.89], [-2.588, -3.075, 12.887], [-5.604, -0.107, 14.111], [-6.903, -3.692, 14.135], [-3.178, -4.884, 14.284], [-1.845, -1.288, 14.252], [-4.47, -2.466, 14.358], [-3.209, 1.147, 14.361], [-2.35, -3.136, 15.677], [-1.088, 0.478, 15.69], [-6.389, -1.86, 15.723], [-5.108, 1.727, 15.737], [-4.264, -2.537, 17.029], [-2.991, 1.062, 17.059], [-6.867, -3.735, 17.101], [-5.599, -0.112, 17.159], [-3.105, -4.912, 17.314], [-1.85, -1.306, 17.293]]}}, {"contact_face": "(01-11)", "contact_strains_percent": [1.4, -5.2], "area_angstrom2": 46.2, "formula": "B75Ga30N75Ni20", "electron_barrier_eV": 2.53, "hole_barrier_eV": 3.25, "interface_energy_J_per_m2": 3.84, "rough_electron_barriers_at_the_semiconductors_upper_and_lower_faces_from_the_field_in_its_middle_eV": [2.3, 2.76], "k_mesh": [4, 4, 1], "largest_force_eV_per_angstrom": 0.187, "relaxation_settled": true, "thickest_mixed_layer_angstrom": 0.0, "contact_atoms": 50, "contact_atoms_over_3.6_angstrom_from_the_semiconductors": 32, "structure_from_the_learned_potential": {"lattice_angstrom": [[-5.11, 3.613, 0.0], [-2.555, -7.227, 0.0], [-1.308, 3.522, 34.498]], "species": ["Ni", "Ni", "Ga", "Ga", "Ga", "Ga", "Ni", "Ni", "Ga", "Ga", "Ni", "Ni", "Ga", "Ga", "N", "N", "N", "B", "N", "N", "B", "B", "B", "B", "N", "B", "N", "N", "B", "N", "B", "N", "B", "B", "N", "N", "N", "B", "B", "N", "N", "B", "B", "B", "N", "B", "B", "B", "B", "N", "N", "N", "N", "B", "B", "N", "N", "B", "N", "B", "B", "N", "B", "N", "N", "N", "N", "N", "N", "B", "B", "B", "B", "B", "N", "N", "N", "N", "N", "B", "B", "B", "B", "B", "N", "N", "N", "N", "N", "B", "B", "B", "B", "B", "N", "N", "N", "N", "N", "B", "B", "B", "B", "B", "N", "N", "N", "N", "N", "B", "B", "B", "B", "B", "N", "N", "N", "N", "N", "B", "B", "B", "B", "B", "B", "B", "B", "N", "N", "N", "B", "B", "N", "N", "B", "B", "B", "N", "B", "N", "N", "N", "N", "B", "B", "B", "B", "N", "B", "B", "N", "N", "N", "N", "B", "B", "B", "B", "N", "N", "B", "N", "N", "N", "Ga", "Ga", "Ni", "Ni", "Ga", "Ga", "Ni", "Ni", "Ga", "Ga", "Ga", "Ga", "Ni", "Ni", "Ga", "Ga", "Ni", "Ni", "Ga", "Ga", "Ga", "Ga", "Ni", "Ni", "Ga", "Ga", "Ni", "Ni", "Ga", "Ga", "Ga", "Ga", "Ni", "Ni", "Ga", "Ga"], "cartesian_positions_angstrom": [[-6.978, -4.119, -14.377], [-5.663, -0.485, -14.376], [-2.678, -5.418, -13.971], [-1.388, -1.856, -13.924], [-3.768, -1.18, -13.049], [-5.008, -4.704, -13.029], [-5.961, -2.467, -12.654], [-4.515, 1.19, -12.595], [-5.02, 3.284, -11.593], [-5.938, -0.346, -11.524], [-1.963, -1.874, -11.486], [-2.969, -5.243, -11.42], [-2.49, 0.475, -11.42], [-4.19, -3.142, -11.234], [-2.559, -0.933, -9.588], [-5.148, -0.955, -9.573], [-5.082, 2.656, -9.546], [-3.842, -1.76, -9.548], [-5.092, -4.545, -9.523], [-2.565, -4.618, -9.506], [-1.274, -1.726, -9.493], [-3.837, -5.358, -9.45], [-3.804, 1.98, -9.354], [-6.403, -1.684, -9.332], [-3.825, 0.875, -8.336], [-5.117, -0.001, -8.319], [-1.285, -2.731, -8.337], [-3.832, -2.724, -8.306], [-2.55, -0.013, -8.305], [-1.287, 0.854, -8.313], [-2.566, -3.602, -8.301], [-6.383, -2.753, -8.305], [-2.56, -7.235, -8.29], [-5.095, -3.619, -8.284], [-2.565, -0.907, -7.032], [-5.111, -0.899, -7.021], [-5.11, 2.706, -7.022], [-1.283, -1.806, -7.013], [-3.832, -1.808, -7.008], [-2.547, -4.522, -7.021], [-5.1, -4.522, -7.014], [-3.82, -5.431, -6.997], [-3.834, 1.811, -6.986], [-6.382, -1.81, -6.979], [-1.278, -2.717, -5.746], [-2.552, -0.008, -5.74], [-5.111, -0.005, -5.732], [-2.555, -3.619, -5.737], [-2.556, -7.237, -5.732], [-3.831, -2.719, -5.743], [-3.833, 0.889, -5.744], [-6.387, -2.724, -5.731], [-3.831, -6.336, -5.738], [-5.104, -3.617, -5.731], [-1.278, -1.812, -4.459], [-2.558, -0.915, -4.476], [-5.113, 2.699, -4.468], [-3.837, -1.813, -4.463], [-2.559, -4.526, -4.468], [-6.388, -1.81, -4.456], [-3.835, -5.426, -4.456], [-5.114, -0.912, -4.472], [-3.833, 1.803, -4.46], [-5.112, -4.523, -4.471], [-3.832, -2.71, -3.194], [-3.832, 0.903, -3.194], [-1.278, -2.71, -3.194], [-3.832, -6.323, -3.194], [-6.387, -2.71, -3.194], [-2.555, 0.0, -3.194], [-5.11, -3.613, -3.194], [0.0, 0.0, -3.194], [-2.555, -3.613, -3.194], [-5.11, 0.0, -3.194], [-2.555, -0.903, -1.916], [-5.11, -4.517, -1.916], [-5.11, 2.71, -1.916], [-2.555, -4.517, -1.916], [-5.11, -0.903, -1.916], [-3.832, -5.42, -1.916], [-3.832, -1.807, -1.916], [-6.387, -1.807, -1.916], [-1.278, -1.807, -1.916], [-3.832, 1.807, -1.916], [-3.832, -6.323, -0.639], [-3.832, -2.71, -0.639], [-6.387, -2.71, -0.639], [-1.278, -2.71, -0.639], [-3.832, 0.903, -0.639], [-2.555, -3.613, -0.639], [-2.555, 0.0, -0.639], [-5.11, 0.0, -0.639], [-2.555, -7.227, -0.639], [-5.11, -3.613, -0.639], [-2.555, -4.517, 0.639], [-2.555, -0.903, 0.639], [-5.11, -0.903, 0.639], [-5.11, 2.71, 0.639], [-5.11, -4.517, 0.639], [-1.278, -1.807, 0.639], [-3.832, -5.42, 0.639], [-3.832, 1.807, 0.639], [-6.387, -1.807, 0.639], [-3.832, -1.807, 0.639], [-1.278, -2.71, 1.916], [-3.832, -6.323, 1.916], [-3.832, 0.903, 1.916], [-6.387, -2.71, 1.916], [-3.832, -2.71, 1.916], [-2.555, -7.227, 1.916], [-2.555, -3.613, 1.916], [-5.11, -3.613, 1.916], [-5.11, 0.0, 1.916], [-2.555, 0.0, 1.916], [-5.11, 2.71, 3.194], [-2.555, -4.517, 3.194], [-5.11, -4.517, 3.194], [-5.11, -0.903, 3.194], [-2.555, -0.903, 3.194], [-6.387, -1.807, 3.194], [-1.278, -1.807, 3.194], [-3.832, -1.807, 3.194], [-3.832, 1.807, 3.194], [-3.832, -5.42, 3.194], [-5.114, -3.62, 4.463], [-2.558, -3.617, 4.463], [-2.56, -0.0, 4.459], [-3.84, -2.72, 4.472], [-6.387, -2.723, 4.476], [-3.836, -6.334, 4.473], [-2.554, -7.229, 4.466], [-5.11, -0.0, 4.465], [-3.835, 0.898, 4.478], [-1.281, -2.72, 4.478], [-3.84, -1.807, 5.713], [-3.836, -5.422, 5.705], [-6.387, -1.815, 5.725], [-2.557, -4.531, 5.737], [-1.28, -1.805, 5.724], [-5.113, -4.532, 5.744], [-2.561, -0.913, 5.745], [-5.116, -0.904, 5.756], [-5.113, 2.698, 5.757], [-3.835, 1.799, 5.738], [-5.114, -3.628, 7.018], [-2.572, 0.002, 7.015], [-2.55, -3.629, 7.033], [-3.835, -2.751, 7.031], [-5.117, 0.015, 7.046], [-7.658, -3.622, 7.052], [-6.388, -2.757, 7.051], [-1.284, 0.862, 7.049], [-3.836, 0.879, 7.054], [-1.287, -2.725, 7.066], [-3.801, -5.248, 8.024], [-3.864, -1.69, 8.056], [-1.276, -1.65, 8.126], [-6.406, -1.701, 8.151], [-2.56, -4.58, 8.25], [-5.126, -0.984, 8.26], [-3.829, 1.867, 8.251], [-5.068, -4.563, 8.292], [-5.112, 2.648, 8.298], [-2.599, -0.977, 8.322], [-3.338, -0.029, 10.105], [-4.906, -3.757, 10.166], [-5.502, -1.447, 10.197], [-4.558, 2.04, 10.2], [-7.386, -2.895, 10.903], [-1.216, -2.916, 10.927], [-2.969, -4.341, 11.571], [-1.577, -0.657, 11.593], [-3.704, -1.973, 11.834], [-2.475, 1.61, 11.91], [-6.081, -1.321, 12.85], [-4.828, 2.254, 12.894], [-3.069, -6.278, 13.304], [-1.851, -2.676, 13.309], [-3.679, -4.078, 13.866], [-2.371, -0.462, 13.867], [-2.995, 1.745, 14.372], [-4.256, -1.859, 14.359], [-5.12, 0.405, 14.749], [-6.368, -3.184, 14.74], [-2.356, -2.505, 15.803], [-3.615, -6.112, 15.788], [-4.486, -3.834, 16.148], [-3.2, -0.215, 16.142], [-3.777, 1.988, 16.697], [-5.037, -1.627, 16.705], [-5.623, 0.578, 17.265], [-6.889, -3.028, 17.267], [-2.652, -4.368, 17.633], [-1.362, -0.741, 17.619], [-5.004, -3.683, 18.691], [-3.705, -0.046, 18.677], [-4.551, 2.22, 18.998], [-5.818, -1.385, 19.019], [-1.333, -2.786, 19.546], [-2.569, -6.408, 19.567]]}, "structure_relaxed_in_r2scan": {"lattice_angstrom": [[-5.11, 3.613, 0.0], [-2.555, -7.227, 0.0], [-1.246, 3.54, 34.494]], "species": ["Ni", "Ni", "Ga", "Ga", "Ga", "Ga", "Ni", "Ni", "Ga", "Ga", "Ni", "Ni", "Ga", "Ga", "N", "N", "N", "B", "N", "N", "B", "B", "B", "B", "N", "B", "N", "N", "B", "N", "B", "N", "B", "B", "N", "N", "N", "B", "B", "N", "N", "B", "B", "B", "N", "B", "B", "B", "B", "N", "N", "N", "N", "B", "B", "N", "N", "B", "N", "B", "B", "N", "B", "N", "N", "N", "N", "N", "N", "B", "B", "B", "B", "B", "N", "N", "N", "N", "N", "B", "B", "B", "B", "B", "N", "N", "N", "N", "N", "B", "B", "B", "B", "B", "N", "N", "N", "N", "N", "B", "B", "B", "B", "B", "N", "N", "N", "N", "N", "B", "B", "B", "B", "B", "N", "N", "N", "N", "N", "B", "B", "B", "B", "B", "B", "B", "B", "N", "N", "N", "B", "B", "N", "N", "B", "B", "B", "N", "B", "N", "N", "N", "N", "B", "B", "B", "B", "N", "B", "B", "N", "N", "N", "N", "B", "B", "B", "B", "N", "N", "B", "N", "N", "N", "Ga", "Ga", "Ni", "Ni", "Ga", "Ga", "Ni", "Ni", "Ga", "Ga", "Ga", "Ga", "Ni", "Ni", "Ga", "Ga", "Ni", "Ni", "Ga", "Ga", "Ga", "Ga", "Ni", "Ni", "Ga", "Ga", "Ni", "Ni", "Ga", "Ga", "Ga", "Ga", "Ni", "Ni", "Ga", "Ga"], "cartesian_positions_angstrom": [[-6.954, -4.067, -14.381], [-5.629, -0.418, -14.4], [-2.655, -5.37, -13.966], [-1.36, -1.81, -13.928], [-3.755, -1.119, -13.043], [-4.986, -4.638, -13.018], [-5.933, -2.382, -12.65], [-4.484, 1.233, -12.587], [-4.981, 3.324, -11.604], [-5.939, -0.286, -11.486], [-1.951, -1.834, -11.495], [-2.978, -5.238, -11.43], [-2.46, 0.525, -11.404], [-4.163, -3.109, -11.24], [-2.552, -0.906, -9.589], [-5.148, -0.942, -9.57], [-5.08, 2.683, -9.548], [-3.84, -1.762, -9.589], [-5.105, -4.525, -9.52], [-2.562, -4.6, -9.502], [-1.265, -1.722, -9.529], [-3.842, -5.343, -9.472], [-3.812, 1.982, -9.384], [-6.403, -1.684, -9.356], [-3.832, 0.891, -8.331], [-5.119, 0.004, -8.343], [-1.28, -2.711, -8.333], [-3.831, -2.704, -8.305], [-2.551, 0.003, -8.334], [-1.282, 0.876, -8.307], [-2.565, -3.582, -8.326], [-6.384, -2.731, -8.293], [-2.557, -7.22, -8.313], [-5.096, -3.601, -8.296], [-2.552, -0.901, -7.03], [-5.11, -0.896, -7.023], [-5.11, 2.713, -7.019], [-1.279, -1.804, -7.031], [-3.829, -1.8, -7.032], [-2.56, -4.516, -7.018], [-5.109, -4.516, -7.004], [-3.834, -5.423, -7.016], [-3.835, 1.813, -7.007], [-6.388, -1.793, -6.999], [-1.283, -2.706, -5.75], [-2.559, -0.003, -5.751], [-5.116, 0.003, -5.751], [-2.56, -3.61, -5.75], [-2.557, -7.23, -5.742], [-3.836, -2.707, -5.747], [-3.835, 0.902, -5.746], [-6.388, -2.712, -5.741], [-3.834, -6.33, -5.744], [-5.107, -3.615, -5.737], [-1.28, -1.805, -4.472], [-2.558, -0.904, -4.469], [-5.109, 2.708, -4.465], [-3.836, -1.807, -4.473], [-2.556, -4.514, -4.469], [-6.39, -1.805, -4.468], [-3.831, -5.421, -4.47], [-5.113, -0.902, -4.469], [-3.831, 1.808, -4.468], [-5.108, -4.518, -4.462], [-3.832, -2.71, -3.194], [-3.832, 0.903, -3.194], [-1.278, -2.71, -3.194], [-3.832, -6.323, -3.194], [-6.387, -2.71, -3.194], [-2.555, 0.0, -3.194], [-5.11, -3.613, -3.194], [0.0, 0.0, -3.194], [-2.555, -3.613, -3.194], [-5.11, 0.0, -3.194], [-2.555, -0.903, -1.916], [-5.11, -4.517, -1.916], [-5.11, 2.71, -1.916], [-2.555, -4.517, -1.916], [-5.11, -0.903, -1.916], [-3.832, -5.42, -1.916], [-3.832, -1.807, -1.916], [-6.387, -1.807, -1.916], [-1.278, -1.807, -1.916], [-3.832, 1.807, -1.916], [-3.832, -6.323, -0.639], [-3.832, -2.71, -0.639], [-6.387, -2.71, -0.639], [-1.278, -2.71, -0.639], [-3.832, 0.903, -0.639], [-2.555, -3.613, -0.639], [-2.555, 0.0, -0.639], [-5.11, 0.0, -0.639], [-2.555, -7.227, -0.639], [-5.11, -3.613, -0.639], [-2.555, -4.517, 0.639], [-2.555, -0.903, 0.639], [-5.11, -0.903, 0.639], [-5.11, 2.71, 0.639], [-5.11, -4.517, 0.639], [-1.278, -1.807, 0.639], [-3.832, -5.42, 0.639], [-3.832, 1.807, 0.639], [-6.387, -1.807, 0.639], [-3.832, -1.807, 0.639], [-1.278, -2.71, 1.916], [-3.832, -6.323, 1.916], [-3.832, 0.903, 1.916], [-6.387, -2.71, 1.916], [-3.832, -2.71, 1.916], [-2.555, -7.227, 1.916], [-2.555, -3.613, 1.916], [-5.11, -3.613, 1.916], [-5.11, 0.0, 1.916], [-2.555, 0.0, 1.916], [-5.11, 2.71, 3.194], [-2.555, -4.517, 3.194], [-5.11, -4.517, 3.194], [-5.11, -0.903, 3.194], [-2.555, -0.903, 3.194], [-6.387, -1.807, 3.194], [-1.278, -1.807, 3.194], [-3.832, -1.807, 3.194], [-3.832, 1.807, 3.194], [-3.832, -5.42, 3.194], [-5.11, -3.614, 4.468], [-2.554, -3.618, 4.468], [-2.559, -0.002, 4.469], [-3.832, -2.711, 4.47], [-6.386, -2.713, 4.476], [-3.833, -6.33, 4.468], [-2.551, -7.232, 4.476], [-5.113, 0.0, 4.471], [-3.832, 0.9, 4.472], [-1.281, -2.71, 4.475], [-3.84, -1.8, 5.732], [-3.829, -5.417, 5.716], [-6.387, -1.801, 5.745], [-2.554, -4.516, 5.731], [-1.277, -1.796, 5.741], [-5.11, -4.521, 5.74], [-2.56, -0.906, 5.745], [-5.113, -0.895, 5.746], [-5.106, 2.704, 5.753], [-3.832, 1.803, 5.749], [-5.112, -3.614, 7.035], [-2.57, -0.0, 7.037], [-2.557, -3.609, 7.049], [-3.839, -2.73, 7.028], [-5.117, 0.037, 7.056], [-7.649, -3.618, 7.07], [-6.386, -2.741, 7.05], [-1.278, 0.868, 7.036], [-3.825, 0.892, 7.046], [-1.29, -2.704, 7.058], [-3.801, -5.249, 8.028], [-3.879, -1.697, 8.122], [-1.277, -1.649, 8.17], [-6.401, -1.69, 8.185], [-2.57, -4.568, 8.227], [-5.128, -0.944, 8.22], [-3.82, 1.858, 8.274], [-5.063, -4.562, 8.275], [-5.103, 2.659, 8.282], [-2.599, -0.951, 8.312], [-3.321, 0.036, 10.095], [-4.827, -3.715, 10.145], [-5.403, -1.441, 10.139], [-4.524, 2.119, 10.213], [-7.319, -2.801, 10.876], [-1.191, -2.877, 10.862], [-2.924, -4.275, 11.566], [-1.505, -0.594, 11.556], [-3.645, -1.906, 11.811], [-2.407, 1.653, 11.893], [-6.032, -1.243, 12.838], [-4.781, 2.328, 12.862], [-3.0, -6.2, 13.305], [-1.8, -2.603, 13.288], [-3.625, -3.998, 13.852], [-2.302, -0.384, 13.831], [-2.945, 1.825, 14.355], [-4.195, -1.768, 14.346], [-5.061, 0.486, 14.747], [-6.306, -3.106, 14.748], [-2.295, -2.429, 15.78], [-3.552, -6.031, 15.769], [-4.422, -3.76, 16.132], [-3.131, -0.138, 16.112], [-3.713, 2.062, 16.694], [-4.967, -1.55, 16.698], [-5.568, 0.649, 17.271], [-6.823, -2.952, 17.267], [-2.588, -4.298, 17.634], [-1.29, -0.672, 17.611], [-4.929, -3.597, 18.686], [-3.626, 0.039, 18.665], [-4.47, 2.296, 18.996], [-5.735, -1.296, 19.006], [-1.256, -2.707, 19.562], [-2.478, -6.332, 19.571]]}}], "notes_on_the_results": {"notes": ["the search could add or remove atoms at the chemical potentials given, as if from a reservoir, and the interface energy includes what that gained; had the two crystals been their only source, with pure elements left over, the same cells would give 3.96 J/m², or less if those elements reacted in turn"]}, "run_times": ["structure search with the learned potential PET-MAD, 3 runs (192 to 240 atoms): 762 to 1,144 s each on 16 vCPUs (Intel Xeon).", "r²SCAN relaxation in our DFT code, 3 runs (192 to 240 atoms): 284 to 432 s each on 16 vCPUs (Intel Xeon).", "r²SCAN single point in our DFT code (240 atoms): 2,426 s on 16 vCPUs (Intel Xeon).", "r²SCAN single point in our DFT code, 2 runs (192 to 200 atoms): 136 to 150 s each on 16 vCPUs (AMD EPYC, Intel Xeon)."]}